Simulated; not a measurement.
{"formula": "Rh", "space_group": "Fm-3m", "property": "relaxed structure and ground state", "method": {"name": "revPBE", "program": "dft", "in_general": "The crystal is relaxed with density functional theory in a plane-wave PAW code, using revPBE, a GGA functional, with spin. DFT starts from a learned potential's guess (PET-MAD or PET-OMat) where that lies near the starting structure, and from the starting structure too where the guess goes far. A few collinear magnetic orders are tried wherever a moment survives, and the relaxation keeps the starting symmetry unless such an order lowers it. All this is at 0 K, for perfectly ordered crystals, without zero-point energy, spin–orbit coupling, a Hubbard U or long-range dispersion forces."}, "structure": {"cell": {"a": 3.846}, "sites": [["Rh", "4a", 0, 0, 0]], "relaxed_in": "revPBE", "starting_structure": "a measured one from the Crystallography Open Database", "before_relaxation": {"space_group": "Fm-3m", "cell": {"a": 3.803}, "sites": [["Rh", "4a", 0, 0, 0]]}}, "values": {"volume_Å3_per_atom": 14.23, "density_g_per_cm3": 12.01, "formation_energy_eV_per_atom": 0.0, "band_gap_eV": 0.0, "magnetic_order": "none"}, "measured": ["Measured at an unlisted temperature: a = 3.803 Å (Wyckoff, Crystal Structures, volume 1, 1963; COD 9008482). The relaxed volume is 3.4% larger."], "notes_on_the_results": {"notes": ["Relaxed Rh: space group Fm-3m, 1 atom in the primitive cell, 14.23 Å³ per atom, 12.01 g/cm³", "Neighbours: Rh has 12 Rh at 2.72 Å [cuboctahedron].", "Formation energy: 0.000 eV per atom, from fcc Rh (space group Fm-3m).", "Magnetism: no moments. No lower state came from starting with parallel or opposed spins.", "Band gap (revPBE): none, so it is a metal. The density of states at the Fermi level, averaged over about 0.1 eV, is 1.39 per eV per atom."]}, "run_times": {"this_calculation": ["revPBE single point, 5 runs: from 1 s (1 atom, 9×9×9 k-mesh, spin-polarised) to 7 s (2 atoms, 2,048 k-points, spin-polarised, light settings) on 4 vCPUs, summing to 14 s.", "revPBE relaxation, 2 runs (1 atom): 4 s (19×19×19 k-mesh, 7 steps) and 4 s (24×24×24 k-mesh, 4 steps) on 4 vCPUs (AMD EPYC).", "revPBE single point with band energies (1 atom, 14×14×14 k-mesh, bands at 413 k-points): 2 s on 4 vCPUs (Intel Xeon).", "Together these used 96 vCPU-seconds."]}}